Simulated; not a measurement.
{"formula": "Ni11Ge2Te4", "space_group": "P4mm", "property": "band gap", "method": {"name": "HSE06, without phonons or spin–orbit coupling", "program": "dft", "known_error": "In our tests HSE06 left no gap in two magnets that are measured to have one of about 1 eV or more."}, "notes": ["The calculation keeps the crystal's symmetry, so it could miss a gap that needs orbitals or charges to order, or atoms to pair."], "caution": "Some of these results are doubtful; see the notes after them.", "values": {"band_gap_eV": 0.0, "sizes_of_the_largest_moments_within_atomic_spheres_μB": {"Ni": 0.76}}, "structure": {"cell": {"a": 3.672, "c": 18.973}, "sites": [["Ni", "1a", 0, 0, 0], ["Ni", "1a", 0, 0, 0.3057], ["Ni", "1b", 0.5, 0.5, 0.4966], ["Ni", "2c", 0.5, 0, 0.0869], ["Ni", "2c", 0.5, 0, 0.409], ["Ni", "2c", 0.5, 0, 0.5834], ["Ni", "2c", 0.5, 0, 0.9133], ["Ge", "1a", 0, 0, 0.4954], ["Ge", "1b", 0.5, 0.5, 0.0001], ["Te", "1a", 0, 0, 0.174], ["Te", "1a", 0, 0, 0.8249], ["Te", "1b", 0.5, 0.5, 0.3152], ["Te", "1b", 0.5, 0.5, 0.6719]], "relaxed_in": "r²SCAN+rVV10", "starting_structure": "a calculated one from the Materials Project"}, "ground_state": {"method": "r²SCAN+rVV10", "program": "dft", "energy_above_hull_meV_per_atom": 22, "band_gap_eV": 0.0, "band_gap_with_spin_orbit_eV": 0.0, "magnetic_order": "ferrimagnetic", "kind_of_order_is_decided_in_this_method": false}, "notes_on_the_results": {"notes": ["Neither spin has a gap at the Fermi level in HSE06.", "HSE06's run for the gap ends with other moments than the ground state's: the net moment per formula unit goes from 0.39 to 0.07 μB and the moment on one Ni goes from 0.01 to 0.76 μB.", "The remaining notes are on the crystal's structure and ground state.", "The magnetic order is undecided, since the lowest states are too close to rank with confidence. DFT often gives a metal weak moments that the real one lacks, so this one's may not be real."]}, "run_times": {"this_property": ["HSE06 single point with band energies, 2 runs (17 atoms, 98 k-points, bands at 10 k-points, spin-polarised): 2.7 to 5.9 min each on 32 vCPUs.", "PBEsol+U single point, 2 runs (17 atoms, 16 k-points, spin-polarised): 10 to 15 s each on 4 vCPUs (Intel Xeon 6975P-C).", "PBEsol+U search for the lowest filling of the orbitals (17 atoms, 16 k-points, spin-polarised, light settings): 73 s on 4 vCPUs (Intel Xeon 6975P-C).", "Together these used 4.7 vCPU-hours."]}}